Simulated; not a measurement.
{"property": "capture of carriers at a defect's level", "host": "bixbyite In₂O₃", "formula": "In2O3", "space_group": "Ia-3", "defect": "Zr on a site of In next to a vacancy of In", "symbol": "Zr_In–v_In", "level": "(+1/0)", "lies_on": "site 2 of In's 2 kinds (6 O at a mean 2.19 Å in the crystal) and site 2 of In's 2 kinds (6 O at a mean 2.19 Å in the crystal)", "series": ["Capture at the levels of Zr_In–v_In in bixbyite In₂O₃", "Capture at the (+1/0) level of Zr_In in bixbyite In₂O₃, alone and with a neighbouring defect", "Capture at the (+1/0) level of v_In in bixbyite In₂O₃, alone and with a neighbouring defect"], "method": "Every value is calculated by DFT, and not measured, in our plane-wave PAW DFT code. Each is under its method's name: the screened hybrid HSE06; DD-r²SCAN, which is r²SCAN with a share of 1/ε∞ = 0.232 of unscreened exact exchange; the middle-range hybrid HISS; or plain r²SCAN, whose gap is too narrow. The cell has 160 sites, on r²SCAN's lattice, with one mean-value k-point and smooth cutoffs centred on 510 eV (HSE06 and HISS) and 540 eV (DD-r²SCAN and r²SCAN). Each charge's start came from a search of many sites, shapes and spins in r²SCAN and HSE06, on an earlier build. HSE06 relaxed those starts. To find two states that a downhill path joins, one charge's structure is then given the other charge and relaxed. Each method relaxed both states at those spins, and followed each along the line through the minima, with closed shells kept unpolarised. Lower electronic states were searched for at both minima's structures, and not at the other points. The points take a looser SCF tolerance than the default, which moved a test's energy by under 0.2 meV. Where the carrier leaves its orbital on the defect, the difference of the two curves is extended as a straight line. Levels have Kumagai and Oba's correction (Phys. Rev. B 89, 195205), and count from that method's own band edges. The ions beyond the cell are added, as a second vibration that a point charge displaces, to the relaxation energies, Huang–Rhys factors, light, barriers and cross-sections. Cross-sections follow Alkauskas, Yan and Van de Walle (Phys. Rev. B 90, 075202), on each method's anharmonic curves. All take HSE06's electron–phonon coupling with the bands within 26 meV of the edge, uncorrected for the cell's charge, and a point charge's Sommerfeld factor at HSE06's harmonic mean mass. That analysis is by our own code. There is no spin–orbit coupling, dispersion term, vibrational entropy or narrowing of the gap by vibrations.", "lab_check": {"result": "This kind missed most of the marks that were set before it was compared with measurements. Only its levels passed. The figures are HSE06's, mostly for Si, Ge and GaN, and no gate oxide or silicon nitride was checked.", "levels": "Passed in HSE06 and DD-r²SCAN, and missed in the other two. 55 of 57 were found, and missed by 0.13 eV on average (10% of the gap), and by up to 0.67. DD-r²SCAN's missed by 0.13, HISS's by 0.18 and r²SCAN's by 0.28. Differences within a host missed by 0.14 eV, which is 90% of their mean size, though those over 0.2 eV had the right sign in 93% of pairs. The only three in oxides (Ga₂O₃ and ZnO) were all about 0.4 eV too shallow (34 to 71% of their depth). HSE06's gaps of GaN and AlN are 8% too narrow, and the other hybrids' 5 to 16% too wide. Oxides' gaps may be further off.", "relaxation_energies": "Missed. 20 were too large by 0.17 eV on average (53% of the measured mean), as an offset and not a factor, and the other hybrids' were larger still. In GaN about 0.07 eV of that comes from how the measured ones are defined. Changes within a host were good to 28%, and those over 0.1 eV had the right sign in 96% of pairs. Ten phonon energies were 37% too low, largely as they leave out the ions beyond the cell.", "light": "Missed. All 16 energies were too low, by 0.45 eV on average (17%; DD-r²SCAN's missed by 12% and HISS's by 11%) and by up to 1.3 in ZnO, though changes over 0.2 eV within a host all had the right sign. Ten widths in GaN were within 11% on average, but their order was unreliable.", "cross_sections": "Missed badly. 30 of 44 got a value. The 16 that release under three times their relaxation energy were off by a median factor of 10, and by up to 10⁵. The other 14 were off by a median factor of about 6,000, and by up to 10¹⁰ or more, nearly all too low, as were all 7 at attractive centres.", "barriers": "Missed. The cross-sections' own had a value for only 11, which missed by 0.02 eV on average, or as much as their size. Of the 16 classical barriers on the curves, 8 were under 0.1 eV, and the rest were 0.12 to 2.3 eV. So a high barrier or a small cross-section here doesn't show that the real capture is slow."}, "known_error": "A random sample, of 69 levels of 25 defects, was repeated in HSE06 in a cell about twice as large, at one k-point. In gaps over 2 eV the levels moved by 0.3% of the gap on average, the relaxation energies by 1.5% of their mean and the barriers by 5% of theirs. In narrower gaps those were 1.3%, 7% and 27%, the last mostly in a few cases. Cross-sections typically moved under twofold, but at worst by over 10⁵ (in Ge). By the later, fuller set of those repeats, about one in nine distances between the minima, and one in seven Huang–Rhys factors, moved by 10% or more. Searching 26 crossings in all coordinates changed their barriers by about 20% of their mean, and lowered 5 by over 0.1 eV. In a small cell, VASP's HSE06 repeated 172 sums of the two relaxation energies to 0.3% of their mean in the wider gaps, and to 0.5% in the narrower. In one more it ended in another electronic state, and was 55% higher. A barrier that rests on an extended curve is rough. Searching 61 defects again, with three times the random moves, found a lower state at 7 of their 183 stable charges (4%).", "definitions": "Q is the mass-weighted distance along the straight line from the higher charge's minimum (x = 0) to the lower's (x = 1). A charge's relaxation energy is its energy at the other's structure above its own minimum. Its phonon energy is from the cell's curvature along Q about that minimum, and its Huang–Rhys factor counts the phonons in its relaxation. A barrier on the curves is the least classical energy at which the two states meet, with the carrier at its band's edge. Tunnelling or a crossing off the line can make a real activation energy far lower, and a repulsive centre's field adds to it. Marcus's is (released − λ)²/4λ, for the mean relaxation energy λ, where the two are within twofold. A capture is inverted if it releases more than the final charge's relaxation energy. Light's energies are vertical ones, between the level and that band's edge. They're given where they lie in the gap and both charges keep the carrier on the defect, and don't show that it glows. A width is at half height, for a Gaussian. It takes one vibration along the line for all those in the cell, and so is narrower than they would give wherever soft and stiff ones both take part. A cross-section is for direct capture by many phonons alone, into one final structure, and is the coefficient over √(3kT/m), with the density-of-states mass. It leaves out capture through excited or hydrogen-like states, other vibrations, Auger capture and light, so a real one can be far larger. The carrier is taken to be in its band, though many oxides trap holes by themselves. A host's atom between the sites, with an empty site beside it, has sometimes just swung aside by about 1 Å, with its bonds whole. A small v is a vacancy.", "notes_with_values_in_HSE06_unless_they_name_another_method": ["In this host HSE06 traps a hole with no defect, about 0.12 eV from its band's edge. So a defect binds one only by as much as its level is deeper than that.", "Some of these results are doubtful; see the notes after them."], "band_gap_eV": {"HSE06": 2.6, "DD-r²SCAN": 3.52, "HISS": 3.55, "r²SCAN": 1.67}, "level_above_valence_band_eV": {"HSE06": 1.88, "DD-r²SCAN": 2.34, "HISS": 2.38, "r²SCAN": 1.05}, "distance_between_the_minima_u½Å": {"HSE06": 3.46, "DD-r²SCAN": 3.42, "HISS": 3.45, "r²SCAN": 3.37}, "longest_move_of_an_atom_Å": {"HSE06": 0.14, "DD-r²SCAN": 0.13, "HISS": 0.14, "r²SCAN": 0.13}, "part_of_each_relaxation_energy_from_ions_beyond_the_cell_eV": 0.22, "states": [{"charge": 1, "net_spin_μB": 1, "structure_in_HSE06": "One Zr lies on a 6-fold site of In, with 6 O at 2.01 to 2.27 Å. A 6-fold site of In is empty, 3.24 Å from the Zr. Of the host's other atoms, these have drawn together: O–O from 2.96 to 1.30 Å. Of the host's other atoms, these have drawn apart: In–O from 2.23 to 3.15 Å and O–In from 2.23 to 3.17 Å.", "relaxation_energy_eV": {"HSE06": 1.42, "DD-r²SCAN": 1.5, "HISS": 1.61, "r²SCAN": 1.0}, "phonon_energy_meV": {"HSE06": 31, "DD-r²SCAN": 32, "HISS": 33, "r²SCAN": 29}, "Huang_Rhys_factor": {"HSE06": 42.0, "DD-r²SCAN": 43.0, "HISS": 45.0, "r²SCAN": 30.0}}, {"charge": 0, "net_spin_μB": 0, "structure_in_HSE06": "One Zr lies on a 6-fold site of In, with 6 O at 2.00 to 2.27 Å. A 6-fold site of In is empty, 3.27 Å from the Zr. Of the host's other atoms, these have drawn together: O–O from 2.96 to 1.46 Å. Of the host's other atoms, these have drawn apart: In–O from 2.23 to 3.08 Å and O–In from 2.23 to 3.11 Å.", "relaxation_energy_eV": {"HSE06": 1.46, "DD-r²SCAN": 1.54, "HISS": 1.61, "r²SCAN": 1.23}, "phonon_energy_meV": {"HSE06": 30, "DD-r²SCAN": 31, "HISS": 32, "r²SCAN": 29}, "Huang_Rhys_factor": {"HSE06": 45.0, "DD-r²SCAN": 46.0, "HISS": 47.0, "r²SCAN": 38.0}}], "electron_capture": {"reaction": "Zr_In–v_In(+1) + e⁻ → Zr_In–v_In(0)", "centre": "attractive", "energy_released_eV": {"HSE06": 0.73, "DD-r²SCAN": 1.18, "HISS": 1.17, "r²SCAN": 0.62}, "barrier_on_the_curves_eV": {"DD-r²SCAN": 0.02, "HISS": 0.03, "r²SCAN": 0.09}, "Marcus's_barrier_eV": {"HSE06": 0.09, "DD-r²SCAN": 0.02, "HISS": 0.03, "r²SCAN": 0.05}, "absorbed_light_that_frees_the_carrier_eV": {"HSE06": 2.15, "DD-r²SCAN": 2.68, "HISS": 2.78, "r²SCAN": 1.61}, "doubts_on_the_cross_section": "An attractive centre often captures much faster through its hydrogen-like states.", "direct_multiphonon_cross_section_at_300_K_cm²": {"HSE06": 4e-18, "DD-r²SCAN": 7.2e-17, "HISS": 5.1e-17, "r²SCAN": 5.3e-18}, "its_range_among_the_hybrids_in_decades": 1.3, "in_HSE06": {"coupling_eV_per_u½Å": 0.0014, "coupling_taken_at": "Zr_In–v_In(0)", "Sommerfeld_factor_at_300_K": 7.3, "coefficient_at_300_K_cm³_per_s": 1e-10, "cross_section_cm²": {"150 K": 1.4e-18, "450 K": 6e-18}, "its_activation_energy_near_300_K_eV": 0.03}}, "hole_capture": {"reaction": "Zr_In–v_In(0) + h⁺ → Zr_In–v_In(+1)", "centre": "neutral", "energy_released_eV": {"HSE06": 1.88, "DD-r²SCAN": 2.34, "HISS": 2.38, "r²SCAN": 1.05}, "barrier_rests_on_an_extended_curve_in": "HSE06, DD-r²SCAN and r²SCAN", "barrier_on_the_curves_eV": {"HSE06": 0.05, "r²SCAN": 0.0}, "Marcus's_barrier_eV": {"HSE06": 0.03, "DD-r²SCAN": 0.11, "HISS": 0.09, "r²SCAN": 0.0}, "emitted_light_eV": {"HSE06": 0.46, "DD-r²SCAN": 0.84, "HISS": 0.77, "r²SCAN": 0.06}, "its_width_at_0_K_eV": {"DD-r²SCAN": 0.52, "HISS": 0.55}, "direct_multiphonon_cross_section_at_300_K_cm²": {"HSE06": 7.6e-16, "DD-r²SCAN": 5.2e-17, "HISS": 1.2e-16, "r²SCAN": 3.4e-15}, "its_range_among_the_hybrids_in_decades": 1.2, "in_HSE06": {"coupling_eV_per_u½Å": 0.0061, "coupling_taken_at": "Zr_In–v_In(+1)", "Sommerfeld_factor_at_300_K": 1.0, "coefficient_at_300_K_cm³_per_s": 4e-09, "cross_section_cm²": {"150 K": 7.1e-16, "450 K": 8e-16}, "its_activation_energy_near_300_K_eV": 0.0}}, "agreement_between_methods": {"the_level_lies": {"in the gap's upper half": "HSE06, DD-r²SCAN, HISS and r²SCAN"}, "the_lower_barrier_on_the_curves_is": {"the hole's": "HSE06 and r²SCAN", "the electron's": "DD-r²SCAN and HISS"}, "the_electron's_capture_is": {"not inverted": "HSE06, DD-r²SCAN, HISS and r²SCAN"}, "the_hole's_capture_is": {"inverted": "HSE06, DD-r²SCAN, HISS and r²SCAN"}, "range_of_λ_among_the_hybrids_as_percent_of_its_mean": 11}, "atoms_in_HSE06": {"orbital_that_takes_the_carrier": "By Löwdin's projections at x = 0.5 and one k-point, which can make like atoms differ, it has 44% on O1 (mostly p) and 43% on O2 (mostly p), and 2% on the half of the atoms that is furthest from the defect.", "bonds_and_near_distances_that_change_most_Å_from_+1_to_0": ["O1–In3 2.520 → 2.310", "In2–O1 2.478 → 2.270", "In4–O2 2.503 → 2.301", "O2–In1 2.473 → 2.271", "O9–O2 4.009 → 4.187", "O1–O2 1.299 → 1.464", "O3–O1 4.028 → 4.192", "O1–O10 3.632 → 3.763", "O11–In3 2.157 → 2.226"], "shortest_distances_between_a_vacancy's_neighbours_Å": ["O–O 1.30 → 1.46 (2.96 in the perfect crystal)", "O–O 3.03 → 3.05 (2.81 in the perfect crystal)", "O–O 3.08 → 3.11 (2.81 in the perfect crystal)", "O–O 3.09 → 3.12 (2.83 in the perfect crystal)", "O–O 3.11 → 3.14 (2.83 in the perfect crystal)", "O–O 3.29 → 3.41 (2.81 in the perfect crystal)"], "columns": "atom | place at x = 0, in Å from the defect's middle | move to x = 1, in Å | moments at x = 0 and 1, in μB | Bader charges likewise", "nearest_atoms": ["Zr1 | -1.05 1.22 0.18 | -0.02 0.01 0.00 | 0.00 0.00 | 2.72 2.71", "O1 | 2.83 -1.65 0.30 | 0.09 -0.05 0.07 | 0.47 0.00 | -0.39 -0.71", "O2 | 2.83 -0.77 -0.66 | 0.08 0.05 -0.07 | 0.46 0.00 | -0.40 -0.71", "O3 | -0.19 0.38 -1.43 | -0.06 0.00 -0.01 | 0.00 0.00 | -1.31 -1.31", "O4 | 0.10 0.29 1.59 | -0.03 0.01 0.01 | 0.00 0.00 | -1.31 -1.31", "O5 | -2.45 -0.20 0.86 | -0.02 0.01 0.00 | 0.00 0.00 | -1.34 -1.35", "O6 | 0.16 2.85 0.87 | -0.01 0.00 -0.01 | 0.00 0.00 | -1.34 -1.35", "O7 | -2.08 2.42 -1.33 | -0.02 0.01 0.01 | 0.00 0.00 | -1.35 -1.35", "O8 | -2.52 2.48 1.37 | -0.01 0.01 0.00 | 0.00 0.00 | -1.34 -1.35", "O9 | -0.16 -2.75 1.14 | -0.07 -0.01 0.01 | 0.01 0.00 | -1.28 -1.28", "O10 | 0.14 -2.68 -1.92 | -0.04 -0.02 -0.01 | 0.00 0.00 | -1.28 -1.28", "In1 | 4.01 -1.29 -2.77 | -0.04 -0.01 0.12 | 0.00 0.00 | 1.96 1.97", "In2 | 4.01 -1.15 2.42 | -0.04 0.01 -0.12 | 0.00 0.00 | 1.96 1.97", "In3 | 4.03 -3.85 0.07 | -0.05 0.12 0.03 | 0.00 0.00 | 1.96 1.97", "In4 | 4.04 1.41 -0.41 | -0.05 -0.12 -0.03 | 0.00 0.00 | 1.96 1.97", "O11 | 5.31 -5.35 0.95 | -0.02 0.03 -0.01 | 0.00 0.00 | -1.31 -1.31"]}, "curves_in_HSE06": {"columns": "x | Q in u½Å | the cell's energy in eV above its own minimum, of Zr_In–v_In(+1) | of Zr_In–v_In(0). Brackets mark a point that the curve leaves out, as one charge's electrons are changing their state there or before it, and a dash one that wasn't obtained.", "points": ["-1.24 | -4.31 | 2.542 | –", "-0.94 | -3.27 | 1.424 | (3.585)", "-0.64 | -2.22 | 0.620 | (2.763)", "-0.33 | -1.13 | 0.154 | (2.002)", "0.00 | 0.00 | 0.000 | 1.240", "0.25 | 0.87 | 0.083 | 0.706", "0.50 | 1.73 | 0.322 | 0.315", "0.75 | 2.60 | 0.701 | 0.079", "1.00 | 3.46 | 1.198 | 0.000", "1.33 | 4.61 | (1.871) | 0.145", "1.67 | 5.80 | – | 0.610", "2.01 | 6.97 | – | 1.413", "2.36 | 8.16 | – | 2.616"]}, "host_crystal": {"primitive_cell_Å": ["5.0785 5.0785 5.0785", "5.0785 -5.0785 -5.0785", "-5.0785 5.0785 -5.0785"], "supercell_matrix": [[-1, 1, 0], [-1, -1, -2], [-1, -2, -1]], "nearest_image_Å": 14.4, "means_over_directions_in_r²SCAN": {"optical_permittivity": 4.31, "static_permittivity": 10.5, "mean_longitudinal_optical_phonon_meV": 70}, "masses_of_one_band_and_valley_in_HSE06": {"electron": {"density_of_states": 0.22, "harmonic_mean": 0.22}, "hole": {"density_of_states": 5.0, "harmonic_mean": 4.4}}}, "notes_on_the_results": {"notes_with_values_in_HSE06_unless_they_name_another_method": ["Zr_In–v_In(0) is never the lowest charge (a negative U), by at least 0.13 eV: +1 and -2 are equal at 1.75 eV from the valence band's edge, though their lowest states and its own aren't all on one kind of site.", "At the other charge's structure Zr_In–v_In(0) has a lower electronic state than the one whose values are given: by 0.07 eV in HSE06 (net spin 0 μB) and 0.07 eV in r²SCAN (net spin 0.2 μB)."]}, "run_times": ["HSE06 relaxation and search for lower electronic states in our DFT code, 3 runs (159 atoms): 27 to 30 s each on one H100.", "HSE06 in our DFT code: both charges' relaxations, the points of both curves, and the searches for lower electronic states (159 atoms): 258 s on one H100.", "HSE06 relaxation of the perfect supercell, and band edges in the primitive cell, in our DFT code (160 atoms): 18 s on one H200.", "HSE06 electron–phonon couplings with the band edges in our DFT code (159 atoms): 229 s on one H100.", "DD-r²SCAN in our DFT code: both charges' relaxations, the points of both curves, and the searches for lower electronic states (159 atoms): 260 s on one H100.", "DD-r²SCAN relaxation of the perfect supercell, and band edges in the primitive cell, in our DFT code (160 atoms): 17 s on one H100.", "HISS in our DFT code: both charges' relaxations, the points of both curves, and the searches for lower electronic states (159 atoms): 263 s on one H100.", "HISS relaxation of the perfect supercell, and band edges in the primitive cell, in our DFT code (160 atoms): 38 s on one H200.", "r²SCAN in our DFT code: both charges' relaxations, the points of both curves, and the searches for lower electronic states (159 atoms): 1,366 s on 32 vCPUs (AMD EPYC 9755).", "r²SCAN relaxation of the perfect supercell, and band edges in the primitive cell, in our DFT code (160 atoms): 28 s on 32 vCPUs (AMD EPYC)."]}